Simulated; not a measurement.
{"formula": "LiPdCl4", "space_group": "P2_1/c", "property": "effective masses", "method": {"name": "r²SCAN+rVV10 without spin–orbit coupling or phonons, as the bare bands' conductivity masses, averaged over each edge's carriers at 300 K", "program": "The DFT code and BoltzTraP2 26.3.1"}, "notes": ["The layers lie in the ab plane.", "A carrier's mass is the harmonic mean over directions.", "The distance to the next band is the least at one k-point, among the states within 0.1 eV of the edge.", "The masses are averaged over magnetic domains.", "The moments are held in their order, which a real crystal may have lost at 300 K. Another order, even of nearly the same energy, can halve or double a heavy mass.", "The magnetic cell is 4 times as large as the crystal's primitive cell. That folds the bands, so the next band can be the same one, brought from another wavevector.", "The remaining notes are on the crystal's structure and ground state.", "Without a U, the gap in r²SCAN+rVV10 of a compound with moments on an open d shell can be several times too narrow.", "r²SCAN+rVV10 can choose the wrong magnetic order, or give one to a crystal that really has none."], "caution": "Some of these results are doubtful; see the notes after them.", "structure": {"cell": {"a": 6.123, "b": 3.618, "c": 11.536, "beta": 101.62}, "sites": [["Li", "2a", 0, 0, 0], ["Pd", "2d", 0.5, 0, 0.5], ["Cl", "4e", 0.1438, 0.0017, 0.3822], ["Cl", "4e", 0.3866, 0.5414, 0.6213]], "relaxed_in": "r²SCAN+rVV10", "starting_structure": "a calculated one from the Alexandria database"}, "values": {"electron_mass_mₑ": 11, "electron_masses_by_direction_mₑ": {"along a": 8.8, "along b": 8.8, "normal to the ab plane": 21}, "electron_mass_within_layers_mₑ": 8.8, "electron_density_of_states_mass_mₑ": 11, "effective_density_of_conduction_states_at_300_K_per_cm3": 9.6e+20, "distance_to_the_next_conduction_band_of_its_spin_eV": 0.0, "hole_mass_mₑ": 20, "hole_masses_by_direction_mₑ": {"along b": 12, "at 23° from [10−1]": 22, "at 12° from [101]": 45}, "hole_mass_within_layers_mₑ": 16, "hole_density_of_states_mass_mₑ": 12, "effective_density_of_valence_states_at_300_K_per_cm3": 1.1e+21, "distance_to_the_next_valence_band_of_its_spin_eV": 0.0}, "ground_state": {"method": "r²SCAN+rVV10", "program": "dft", "energy_above_hull_meV_per_atom": 20, "magnetic_order": "antiferromagnetic"}, "notes_on_the_results": {"notes": ["The gap of these bands, 0.91 eV, is well under HSE06's, 1.97, so their edges may be other states than the real ones, or have other shapes.", "A check of the slopes at some points suggests that the interpolation makes the electrons about 8% too heavy.", "A check of the slopes at some points suggests that the interpolation makes the holes about 8% too heavy."], "on_the_method": {"known_error": "We have no test on magnets or on bands as narrow as its electrons' and holes', whose masses depend strongly on the functional, and whose real carriers often hop as small polarons."}}, "run_times": {"this_property": ["r²SCAN+rVV10 single point with band energies, 9 runs (48 atoms, 48 k-points, spin-polarised): from 67 s (bands at 2 k-points) to 14 min (bands at 160 k-points) on 16 vCPUs (Intel Xeon), summing to 48 min.", "BoltzTraP2, band interpolation and Boltzmann transport (48 atoms, 28 bands, 269 irreducible k-points): 6 s on 4 vCPUs (Intel Xeon).", "Together these used 13 vCPU-hours."]}}